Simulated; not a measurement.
{"formula": "TlSc(CO3)2", "space_group": "C2/c", "property": "band gap", "method": {"name": "HSE06, without phonons or spin–orbit coupling, but for the values that name the coupling", "program": "dft", "known_error": "In our tests on crystals other than halides to which it gave 4 to 6 eV, HSE06 missed 14 measured band gaps by 0.4 eV on average, nearly always too narrow, and 28 edges of absorption by as much, either way."}, "notes": ["The change that spin–orbit coupling makes to the gap is from HSE06 made self-consistent with it.", "Coordinates of k are in the reciprocal axes of the conventional cell."], "values": {"band_gap_eV": 5.32, "gap_type": "indirect", "valence_top_at": "Γ", "conduction_bottom_at": "zone-boundary point k = (0, 1, 0)", "least_direct_gap_eV": 5.53, "least_direct_gap_at": "zone-boundary point k = (0, 1, 0)", "band_gap_with_spin_orbit_eV": 5.24, "least_direct_gap_with_spin_orbit_eV": 5.51}, "structure": {"cell": {"a": 8.456, "b": 9.612, "c": 6.788, "beta": 107.39}, "sites": [["Tl", "4e", 0, 0.1003, 0.25], ["Sc", "4e", 0, 0.6639, 0.25], ["C", "8f", 0.2018, 0.3882, 0.2119], ["O", "8f", 0.0852, 0.3306, 0.0682], ["O", "8f", 0.163, 0.1781, 0.7056], ["O", "8f", 0.1837, 0.4894, 0.7753]], "relaxed_in": "r²SCAN", "starting_structure": "a calculated one from the Alexandria database"}, "ground_state": {"method": "r²SCAN", "program": "dft", "energy_above_hull_meV_per_atom": 0, "band_gap_eV": 4.2, "band_gap_with_spin_orbit_eV": 4.17, "magnetic_order": "none"}, "run_times": {"this_property": ["HSE06 single point with band energies, 2 runs (20 atoms, 18 k-points): 11 s (bands at 4 k-points) and 12 s (bands at 3 k-points) on 16 vCPUs (AMD EPYC).", "HSE06+SOC single point with band energies (20 atoms, 18 k-points, bands at 3 k-points): 70 s on 16 vCPUs (AMD EPYC).", "Together these used 25 vCPU-minutes."]}}